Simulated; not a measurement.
{"fragment": "Ni(tmeda)Cl2", "formula": "NiC6H16N2Cl2", "covered_by": "CH3*, 12 in the cell, or 7.3 a nm²", "abbreviations": {"tmeda": "tetramethylethylenediamine, C6H16N2"}, "face": "NiAl(110)", "about": "Part of a network of reactions for the thermal atomic layer deposition of NiAl on itself. The slab was cut from the crystal at rev-vdW-DF2's lattice (a = 2.881 Å), and is 6.2 Å thick, with its lowest 50% of atoms held and Al and Ni outermost. In rev-vdW-DF2 it had the lowest surface energy of 8 endings of 5 low-index faces that aren't polar, each in its smallest cell, at chemical potentials midway between those of the film's equilibria with its two neighbouring solids. In rev-vdW-DF2's tests of this slab with Cl, CO and an adatom, a finer k-mesh than the energies' moved an energy of adsorption by up to 0.02 eV (1.2%), a wider cell (where the site was the same) by 0.01 eV (1.1%), and more held layers by 0.04 eV (2.9%), where the percentages are of those energies' mean size.", "method": "Plane-wave PAW DFT in our DFT code. rev-vdW-DF2 made the structures and vibrations, from starts that learned potentials proposed, and r²SCAN+rVV10, optB88-vdW and RPBE are single points on those structures. optB88-vdW is close kin to rev-vdW-DF2, so their agreement shows little. RPBE has no dispersion, so it binds large fragments too weakly, to the slab and to each other. A star marks what is adsorbed. Energies are electronic, with no zero-point energy unless they say so. PET-MAD ran with D3 dispersion. The slab is Al56Ni56, with its lowest 56 atoms held, in a cell of 1.64 nm² by 27.5 Å, with a dipole correction. Its k-mesh is 2×2 shifted for structures and 3×3 for energies, which are extrapolated from a Gaussian smearing of 0.2 eV. Each energy had a search for lower electronic states. rev-vdW-DF2's also tested for a magnet, and the other methods have spin only where it found one. In a bond or a structure the slab's atoms are marked (s) and the layer's (l), and z is from the slab's highest atom under the layer alone. Atoms count as bonded within 1.22 times the sum of their covalent radii plus 0.1 Å, and hollows of different stacking aren't told apart. Wavenumbers are with the slab held still, so by the reduced mass the stretch of a bond to one of its atoms is too low, by up to about half where that atom is much the lighter. The layer is held still too, so the stretch of a heavy atom's bond to one of its light atoms can be several times too low. The layer's copies are spectators, and whatever the equation names is added to them. Every structure has that same count, which stay whole on the slab but are arranged anew, and its energy is taken against the layer alone, as its own search arranged it, which needn't be the lowest way. What is added can squeeze the spectators into the rest of a small cell, which can cost more than on a wide face at this coverage. Only a metal atom that is added, bare or in a complex, may bond to spectators, and not if one of its ligands is their like. Any other bond to one counts as another species, and so as another step. Whether such a layer would form, or last at a process's temperature, isn't tested here.", "the_layer_alone_in_rev-vdW-DF2": {"copies_by_their_bonds": {"C to 1 Al": 7, "C to 1 Al and 2 Ni": 5}}, "known_errors": ["Against 9 binding energies of H, O and small molecules on Ru, Rh and Ir, derived from measurements, the mean absolute error was 0.33 eV (29% of the mean size) in rev-vdW-DF2, 0.49 (43%) in r²SCAN+rVV10, 0.33 (29%) in optB88-vdW and 0.29 (25%) in RPBE. In rev-vdW-DF2, all of them were too strong. RPBE's error is mostly that of NH₃ and two alkanes, which it binds too weakly or not at all. In rev-vdW-DF2, 7 differences between them of over 0.2 eV (0.61 on average) were 25% off, and 100% had the right sign. So rev-vdW-DF2 missed our pass mark (0.2 eV and 25%, with differences under 50% off and 85% right in sign). Trends between faces are barely tested. No measured case had a halogen, a precursor or a large ligand, or was on Mo or a compound.", "In all 26 whole reactions that were checked against tabulated enthalpies (of metal halides, carbonyls and RuO₄), all four methods put the way from the gaseous precursor to the film too far uphill, by a mean 1.6 to 1.9 eV a molecule (47% to 57% of the mean size). Their spread doesn't show this error, and how it's shared among the steps is unknown.", "That check is of clean faces. Among spectators only two values were checked, water's binding among O on Ru and CO's barrier to burning among O on Rh (with 0.44 of a layer, against the measured 0.5), and the mean absolute error was 0.18 eV (20% of the mean size) in rev-vdW-DF2, 0.33 (37%) in r²SCAN+rVV10, 0.18 (21%) in optB88-vdW and 0.27 (30%) in RPBE. These are too few for a pass.", "A lower arrangement may exist. A fragment that is no step's reactant has seldom had such a start.", "Of 161 random states and tops on covered faces, a search twice as long from another seed found one lower by over 0.1 eV for 29 (18%), by 1.12 eV at most, and only a higher one for 25. It found one for 1 of the 2 that had none.", "In 14 random cases with no spin in the narrower cells, VASP's r²SCAN+rVV10 gave the saddles' heights over their two ends within 0.008 eV of this program's on average (1.0% of their mean size), and 0.04 eV at worst."], "search": "The learned potential PET-MAD relaxed 56 starts, and then 32 changes to the lowest. The starts brought the free molecule down onto the layer or into a hole in it, or took its poses from the clean face, so a lower form may lie behind a barrier. Another learned potential relaxed the lowest again. DFT relaxed 5 of the proposed structures.", "reaction": "Ni(tmeda)Cl2(g) → Ni(tmeda)Cl2*", "its_energy_eV": {"covered": {"rev-vdW-DF2": -1.12, "r²SCAN+rVV10": -0.97, "optB88-vdW": -1.29, "RPBE": 0.95, "range": "2.24 eV, 207% of their mean size (0.32 eV without RPBE)", "signs": "differ, but only by RPBE's"}, "clean": {"rev-vdW-DF2": -1.61, "r²SCAN+rVV10": -1.44, "optB88-vdW": -1.77, "RPBE": -0.08}}, "rise_from_the_clean_face_eV": {"rev-vdW-DF2": 0.49, "r²SCAN+rVV10": 0.47, "optB88-vdW": 0.47, "RPBE": 1.03, "range": "0.56 eV, 91% of their mean size (0.02 eV without RPBE)", "signs": "agree"}, "in_rev-vdW-DF2": {"bonded": "Cl to 1 Al (×2)", "bonded_on_the_clean_face": "Cl to 1 Al and 1 Ni; Cl to 1 Al", "bonds_to_the_slab_Å": {"Cl26–Al(s)": [2.41], "Cl27–Al(s)": [2.4]}, "own_bonds_Å": {"Ni1–N6": 2.1, "C2–N6": 1.48, "N6–C7": 1.48, "N6–C11": 1.48, "C11–C14": 1.52, "Ni1–N17": 2.09, "C14–N17": 1.48, "N17–C18": 1.48, "N17–C22": 1.48, "Ni1–Cl26": 2.29, "Ni1–Cl27": 2.29}, "bader_charge_e": -0.67, "bader_charges_e": {"Ni1": 0.61, "C2": 0.3, "N6": -0.93, "C7": 0.3, "C11": 0.32, "C14": 0.32, "N17": -0.93, "C18": 0.29, "C22": 0.3, "Cl26": -0.73, "Cl27": -0.74}, "work_function_eV": {"the_layer_alone": 4.2, "with_it": 2.85}, "moment_of_the_cell_μB": 0.98, "to_the_nearest_spectators_Å": ["H19–H(l) 2.36", "H19–H(l) 2.57", "Ni1–H(l) 2.64"], "structure_Å": "Ni1 0.00 0.00 3.64; C2 1.73 0.26 5.88; H3 1.25 -0.70 6.12; H4 2.12 0.72 6.81; H5 2.57 0.05 5.20; N6 0.79 1.17 5.20; C7 1.50 2.42 4.87; H8 2.35 2.20 4.22; H9 0.82 3.10 4.35; H10 1.87 2.91 5.80; C11 -0.36 1.49 6.07; H12 -0.02 1.79 7.08; H13 -0.87 2.37 5.63; C14 -1.32 0.32 6.17; H15 -2.21 0.61 6.76; H16 -0.84 -0.52 6.69; N17 -1.71 -0.15 4.82; C18 -2.70 0.76 4.21; H19 -2.94 0.39 3.20; H20 -3.64 0.78 4.81; H21 -2.30 1.77 4.12; C22 -2.32 -1.49 4.95; H23 -2.67 -1.83 3.97; H24 -3.18 -1.46 5.65; H25 -1.57 -2.20 5.32; Cl26 1.76 0.49 2.27; Cl27 -0.55 -1.76 2.29; Al(s) 1.69 0.29 -0.14; Al(s) -0.56 -1.48 -0.10; H(l) -3.27 2.30 1.84; H(l) -5.30 -0.40 2.54; H(l) -0.85 1.89 2.00"}, "notes": ["Each method takes the free molecule at its own lowest spin, with 0 unpaired electrons in rev-vdW-DF2, but 2 in r²SCAN+rVV10 and 2 in RPBE. On the surface they all began from rev-vdW-DF2's spin, so one that favours another may bind it too weakly, by up to several tenths of an eV."], "run_times": ["a search for a fragment's layers with the learned potential PET-MAD (208 atoms): 7,229 s on 16 vCPUs (AMD EPYC).", "anneals by molecular dynamics, and relaxations with a learned potential, and not DFT (160 atoms): 161 s on one shared H100.", "relaxations with a learned potential, and not DFT, 2 runs (160 to 187 atoms): 2 s each on one shared H100.", "rev-vdW-DF2 relaxation of a slab in our DFT code, 9 runs (160 to 187 atoms): 158 to 2,476 s each on 16 vCPUs (AMD EPYC, Intel Xeon).", "rev-vdW-DF2 single point on a slab in our DFT code, with a search for lower electronic states, 3 runs (160 atoms): 44 to 1,253 s each on 16 vCPUs (AMD EPYC, Intel Xeon).", "a search for a fragment's poses with the learned potential PET-MAD (139 atoms): 612 s on 16 vCPUs (AMD EPYC).", "a search for a fragment's poses among spectators with the learned potential PET-MAD (187 atoms): 1,229 s on 16 vCPUs (Intel Xeon).", "r²SCAN+rVV10 single point on a slab in our DFT code, with a search for lower electronic states (160 atoms): 248 s on 16 vCPUs (AMD EPYC).", "optB88-vdW single point on a slab in our DFT code, with a search for lower electronic states (160 atoms): 165 s on 16 vCPUs (AMD EPYC).", "RPBE single point on a slab in our DFT code, with a search for lower electronic states (160 atoms): 100 s on 16 vCPUs (AMD EPYC).", "rev-vdW-DF2 single point on a slab in our DFT code, with a search for lower electronic states (187 atoms): 465 s on 32 vCPUs (Intel Xeon).", "rev-vdW-DF2 force constants of an adsorbate by finite differences in our DFT code, 5 runs (187 atoms): 1,657 to 3,369 s each on 16 vCPUs (AMD EPYC, Intel Xeon).", "r²SCAN+rVV10 single point on a slab in our DFT code, with a search for lower electronic states (187 atoms): 528 s on 32 vCPUs (Intel Xeon).", "optB88-vdW single point on a slab in our DFT code, with a search for lower electronic states (187 atoms): 338 s on 32 vCPUs (Intel Xeon).", "RPBE single point on a slab in our DFT code, with a search for lower electronic states (187 atoms): 477 s on 32 vCPUs (Intel Xeon)."]}